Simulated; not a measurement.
{"formula": "BaAl2SiS6", "space_group": "P1", "property": "band gap under pressure", "method": {"name": "r²SCAN, from cells of slightly less and more volume with the shape and atoms relaxed, at 0 K", "program": "dft", "known_error": "In our tests of r²SCAN on nine mostly stiff crystals without moments, the gap's dE/d ln V was on average 1.0 eV from the measured one and its dE/dP 7 meV per GPa, though a soft crystal's error per GPa can be many times that."}, "notes": ["The remaining notes are on the crystal's structure and ground state.", "The gap in r²SCAN is typically 20 to 30% too narrow, by our tests."], "values": {"gap_slope_with_pressure_meV_per_GPa": -89.2, "gap_slope_with_log_volume_eV": 3.26, "least_direct_gap_slope_with_log_volume_eV": 3.1, "hydrostatic_bulk_modulus_GPa": 36.6}, "structure": {"cell": {"a": 6.157, "b": 6.241, "c": 6.398, "alpha": 99.28, "beta": 103.82, "gamma": 98.17}, "sites": [["Ba", "1a", 0, 0, 0], ["Al", "1a", 0.5247, 0.3865, 0.8238], ["Al", "1a", 0.7869, 0.5255, 0.4163], ["Si", "1a", 0.3699, 0.8133, 0.556], ["S", "1a", 0.1092, 0.5936, 0.2998], ["S", "1a", 0.2458, 0.1172, 0.5817], ["S", "1a", 0.4219, 0.7231, 0.8681], ["S", "1a", 0.5653, 0.2629, 0.1372], ["S", "1a", 0.6788, 0.858, 0.4637], ["S", "1a", 0.8582, 0.4332, 0.7454]], "relaxed_in": "r²SCAN", "starting_structure": "a guess, made by putting other elements into another crystal's structure, and relaxing or resizing it with learned potentials"}, "ground_state": {"method": "r²SCAN", "program": "dft", "energy_above_hull_meV_per_atom": 0, "band_gap_eV": 3.26, "magnetic_order": "none"}, "notes_on_the_results": {"notes": ["With 2% less and more volume (steps of 0.02 in ln V), and the shape and atoms relaxed, the pressure changes by +0.77 and −0.69 GPa, which is a bulk modulus of 36.6 GPa. Each 1% of volume changes a by 0.34%, b by 0.29% and c by 0.43%, and the angles too.", "The r²SCAN gap changes by −65 meV when squeezed and by +65 meV when stretched, so dE/d ln V is 3.26 eV and dE/dP is −89.2 meV per GPa.", "The least direct gap changes by −61 meV when squeezed and by +63 meV when stretched, so its dE/d ln V is 3.10 eV and its dE/dP is −84.9 meV per GPa."]}, "run_times": {"this_property": ["r²SCAN relaxation in a fixed cell, 11 runs (10 atoms, 180 k-points): from 13 s (1 step) to 38 s (6 steps) on 16 vCPUs (AMD EPYC), summing to 4.6 min.", "r²SCAN single point with band energies, 3 runs (10 atoms, 48 k-points, bands at 79 k-points): 8 to 12 s each on 16 vCPUs (AMD EPYC), summing to 29 s.", "Together these used 81 vCPU-minutes."]}}